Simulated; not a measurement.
{"formula": "RbPb2UBr8", "space_group": "P2/m", "property": "band gap", "method": {"name": "HSE06, without phonons or spin–orbit coupling", "program": "dft", "known_error": "We have no test on such magnets, and in our tests on four magnetic dioxides of actinides HSE06 missed the measured gap by 0.3 eV on average."}, "notes": ["Spin–orbit coupling, which is left out, may narrow this gap.", "In our tests on 186 insulators with lead, it took 0.3 eV off the gap in the median, and up to 1.4.", "Coordinates of k are in the reciprocal axes of the conventional cell.", "The remaining notes are on the crystal's structure and ground state.", "The ground state's moments on uranium are the spins alone, without the orbital moments that spin–orbit coupling brings. The real moments on uranium, and their order, may be quite different, or they may vanish.", "r²SCAN+U can choose the wrong magnetic order, or give one to a crystal that really has none."], "caution": "The crystal's structure or ground state is in some doubt; see the notes after the results.", "values": {"band_gap_eV": 2.12, "gap_type": "direct", "valence_top_at": "zone-boundary point k = (0.5, 0, 0)", "conduction_bottom_at": "zone-boundary point k = (0.5, 0, 0)", "least_direct_gap_eV": 2.12, "band_gap_with_spin_orbit_eV": null, "sizes_of_the_largest_moments_within_atomic_spheres_μB": {"U": 2.78}}, "structure": {"cell": {"a": 6.905, "b": 9.329, "c": 7.321, "beta": 90.54}, "sites": [["Rb", "1a", 0, 0, 0], ["Pb", "2l", 0.5, 0.2468, 0.5], ["U", "1b", 0, 0.5, 0], ["Br", "2m", 0.2643, 0, 0.6214], ["Br", "2n", 0.2405, 0.5, 0.6663], ["Br", "4o", 0.2531, 0.2806, 0.156]], "relaxed_in": "r²SCAN+U (U = 1 eV on uranium)", "starting_structure": "a calculated one from the Alexandria database"}, "ground_state": {"method": "r²SCAN+U", "program": "dft", "energy_above_hull_meV_per_atom": 58, "band_gap_eV": 1.53, "band_gap_with_spin_orbit_eV": 0.78, "magnetic_order": "ferromagnetic", "kind_of_order_is_decided_in_this_method": false}, "notes_on_the_results": {"notes": ["Both edges belong to the majority spin.", "The valence bands are as high at the zone-boundary point k = (0.5, 0, −0.5), to within 0.01 eV.", "HSE06 with spin–orbit coupling isn't set up here for magnets. The change that the coupling makes in r²SCAN+U would leave a gap of 1.37 eV, but what it does to this partly filled shell there needn't hold in HSE06.", "The remaining notes are on the crystal's structure and ground state.", "The magnetic order is undecided, since the lowest states are too close to rank with confidence.", "The gap depends on the order: in r²SCAN+U and on the same k-points, another state, with opposed spins and no net moment, has a gap that is 0.09 eV wider."]}, "run_times": {"this_property": ["HSE06 single point with band energies, 2 runs (12 atoms, 16 k-points, bands at 6 k-points, spin-polarised): 3.0 to 5.7 min each on 16 vCPUs.", "PBEsol+U single point, 2 runs (12 atoms, 8 k-points, spin-polarised): 6 to 22 s each on 4 vCPUs (AMD EPYC).", "PBEsol+U search for the lowest filling of the orbitals (12 atoms, 8 k-points, spin-polarised, light settings): 57 s on 4 vCPUs (AMD EPYC).", "Together these used 2.4 vCPU-hours."]}}